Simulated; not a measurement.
{"formula": "Ce5YN6", "space_group": "C2/m", "property": "band gap", "method": {"name": "HSE06, without phonons or spin–orbit coupling", "program": "dft", "known_error": "In our tests HSE06 left no gap in two magnets that are measured to have one of about 1 eV or more."}, "notes": ["The calculation keeps the crystal's symmetry, so it could miss a gap that needs orbitals or charges to order, or atoms to pair.", "The remaining notes are on the crystal's structure and ground state.", "r²SCAN leaves the 4f electron of trivalent Ce at the Fermi level, which can make an insulator a metal. A partly filled 4f shell has several states in r²SCAN, and a calculation can end in one that is up to 0.1 eV per atom above the lowest.", "r²SCAN can give a metal moments that are too large, or that the real one lacks, and can choose the wrong order."], "caution": "Some of these results are doubtful; see the notes after them.", "values": {"band_gap_eV": 0.0, "sizes_of_the_largest_moments_within_atomic_spheres_μB": {"Ce": 0.86}}, "structure": {"cell": {"a": 6.184, "b": 10.709, "c": 6.18, "beta": 109.48}, "sites": [["Ce", "2a", 0, 0, 0], ["Ce", "4g", 0, 0.3339, 0], ["Ce", "4h", 0, 0.1667, 0.5], ["Y", "2d", 0, 0.5, 0.5], ["N", "4i", 0.2542, 0, 0.749], ["N", "8j", 0.2469, 0.3353, 0.7469]], "relaxed_in": "r²SCAN", "starting_structure": "a calculated one from the Alexandria database"}, "ground_state": {"method": "r²SCAN", "program": "dft", "energy_above_hull_meV_per_atom": 12, "band_gap_eV": 0.0, "magnetic_order": "ferromagnetic", "kind_of_order_is_decided_in_this_method": false}, "notes_on_the_results": {"notes": ["Neither spin has a gap at the Fermi level in HSE06.", "HSE06's run for the gap ends with other moments than the ground state's: the net moment per formula unit goes from 3.34 to 4.76 μB.", "The remaining notes are on the crystal's structure and ground state.", "The magnetic order is undecided, since the lowest states are too close to rank with confidence."]}, "run_times": {"this_property": ["HSE06 single point with band energies, 2 runs (12 atoms, 100 k-points, bands at 12 k-points, spin-polarised): 9.3 to 11 min each on 16 vCPUs (AMD EPYC).", "PBEsol+U single point, 2 runs (12 atoms, 18 k-points, spin-polarised): 22 s to 4.1 min each on 4 vCPUs.", "PBEsol+U search for the lowest filling of the orbitals (12 atoms, 18 k-points, spin-polarised, light settings): 49 s on 4 vCPUs (AMD EPYC).", "Together these used 5.9 vCPU-hours."]}}